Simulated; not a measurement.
{"formula": "Sr7Zr(BO3)6", "space_group": "R-3", "property": "vacancy", "of": {"defect": "B vacancy", "charge": 0}, "method": {"name": "r²SCAN supercell, relaxed in a fixed cell", "program": "dft", "known_error": "In 25 pure metals the vacancy's energy was 0.3 eV from the measured one on average and up to 1.1 eV off, and five vacancies other than O's in compounds with a gap were 0.2 to 1.1 eV too low; no alloy or metallic compound was checked, and of magnetic compounds only two oxides, whose O vacancies were 0.3 and 0.9 eV too high."}, "notes": ["It is in a supercell of 128 atoms that repeats every 12.5 Å.", "In the compound the chemical potential of B is at most its element's, and wherever it is lower, the vacancy costs less by as much.", "Only the neutral defect was calculated, though in a crystal with a gap a charged one may cost less.", "The remaining notes are on the crystal's structure and ground state.", "The gap in r²SCAN is typically 20 to 30% too narrow, by our tests."], "caution": "Some of these results are doubtful; see the notes after them.", "structure": {"cell": {"a": 12.511, "c": 9.448}, "sites": [["Sr", "3a", 0, 0, 0], ["Sr", "18f", 0.0415, 0.4618, 0.3177], ["Zr", "3b", 0, 0, 0.5], ["B", "18f", 0.055, 0.1997, 0.2426], ["O", "18f", 0.0093, 0.7441, 0.7973], ["O", "18f", 0.0423, 0.1575, 0.3837], ["O", "18f", 0.0501, 0.8678, 0.1564]], "relaxed_in": "r²SCAN", "starting_structure": "a calculated one from the Materials Cloud three-dimensional crystals database, as copied in the data set Massive Atomic Diversity"}, "values": {"formation_energy_with_its_atom_put_in_its_element_eV": 8.49, "the_same_with_no_atom_moved_eV": 10.84, "element_as": "α-rhombohedral B (space group R-3m)", "change_of_net_moment_muB": 1.0}, "ground_state": {"method": "r²SCAN", "program": "dft", "energy_above_hull_meV_per_atom": 0, "magnetic_order": "none"}, "notes_on_the_results": {"notes": ["Relaxing moves the nearest atoms: 3 O by between 0.25 Å inwards and 0.20 Å outwards. That counts only the distance from the site, and the whole move is up to 0.87 Å. The distances that shorten by 0.4 Å or more, to under 3.6 Å, are 1 O–O from 2.41 to 1.33 Å, 1 O–Sr from 4.07 to 3.37 Å, 1 O–Sr from 4.18 to 3.58 Å, 1 O–O from 3.59 to 3.09 Å and 1 O–O from 4.15 to 3.54 Å.", "The crystal's gap in r²SCAN is 4.68 eV, and the vacancy leaves 1.0 electrons in it, about 0.5 eV above the valence band, and 1.0 empty states in it, about 1.6 eV above the valence band. Further filled levels lie up to about 0.1 eV above the valence band.", "Many real oxides, nitrides and halides trap a hole on one or two anions beside a cation's vacancy, and a functional without exact exchange tends to spread it. So such a vacancy's empty levels may lie much deeper in the gap, and nothing here shows that it is a shallow acceptor.", "A learned potential (PET-OMat) gave DFT its first guess, and found no other low minimum by pushing the atoms around this vacancy. From the undistorted crystal, DFT reached the same energy. Six further starting structures for DFT had a new bond between two of the vacancy's anions, or one anion moved into the empty site. Those gave no clearly lower form. Also relaxed: the same site from a starting structure with bonded anions, 0.91 eV higher (its largest move is O's 0.58 Å, its shortest new contact is O–O at 1.44 Å and its highest filled level lies about 0.4 eV above the valence band); the same site from a starting structure with bonded anions, 1.22 eV higher (its largest move is O's 0.89 Å, its shortest new contact is O–O at 1.45 Å and its highest filled level lies about 0.7 eV above the valence band)."]}, "run_times": {"this_property": ["The learned potential PET-OMat, relaxations of a supercell with a vacancy (127 atoms, 1 defect position): 2.1 min on 16 vCPUs (Intel Xeon).", "r²SCAN relaxation in a fixed cell, 17 runs (4 k-points): from 30 s (128 atoms, 6 steps) to 3.8 min (127 atoms, spin-polarised, 11 steps) on 16 vCPUs, summing to 45 min.", "r²SCAN single point, 17 runs: from 7 s (32 atoms, 4×4×4 k-mesh) to 4.2 min (127 atoms, 16 k-points, spin-polarised) on 16 vCPUs, summing to 23 min.", "r²SCAN single point (32 atoms, 16 k-points): 12 s on 4 vCPUs (Intel Xeon).", "Together these used 19 vCPU-hours.", "Its runs, timed or not, include those on the perfect crystal, but not any shared ones behind its element's energy."]}}